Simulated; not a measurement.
{"formula": "C10H11ClO2", "space_group": "P-1", "property": "orbital make-up of the electronic states", "method": {"name": "r²SCAN+rVV10, with Löwdin's projections of the states", "program": "our DFT code", "known_error": "In our tests on 61 crystals, our DFT code and VASP agreed within 0.05 eV on a centre and 1 point on a share nine times in ten, but another choice of orbitals often changes a share by 10 to 60% of itself, and typically moves a centre by 0.1 eV, or by 0.3 for an early metal's d and 0.7 for a metal's p."}, "notes": ["Our DFT code projects the states on free atoms' orbitals, made orthogonal by Löwdin's method, and our own script averages over energy, so counts and shares are approximate.", "A shell's centre is the mean energy of the middle 80% of its filled states, over all its element's atoms, and its marks are the means around their 10% and 90% points. Its count includes its share of the bonds, so a formally empty shell has one too.", "What a shell has below the lowest energy that is counted, as in the 2s bands of N, O and F, is left out, so its count can be short.", "Energies are from the valence-band top, and states are counted down to −12 eV. A shell may have gaps between its marks, so its centre is a mean and needn't be a level. Weight in a distant band can pull a mark far out, and the centre too.", "The shares of the highest filled and the lowest empty state are means over any states that are degenerate with them. Those within 0.3 eV can differ, since a flatter band nearby can outweigh that state.", "The rest of the states lies in shells that aren't named, such as most elements' outer s, or in no orbital, as between the atoms.", "The remaining notes are on the crystal's structure and ground state.", "In a crystal of molecules, the gap in r²SCAN+rVV10 was typically 35 to 45% narrower than by G₀W₀ in our tests."], "structure": {"cell": {"a": 7.472, "b": 7.736, "c": 8.67, "alpha": 109.2, "beta": 104.64, "gamma": 100.01}, "sites": [["C", "2i", 0.0007, 0.2263, 0.472], ["C", "2i", 0.0199, 0.7746, 0.8098], ["C", "2i", 0.0954, 0.8494, 0.7056], ["C", "2i", 0.1511, 0.3743, 0.265], ["C", "2i", 0.1711, 0.376, 0.5489], ["C", "2i", 0.2089, 0.3908, 0.8585], ["C", "2i", 0.2432, 0.4483, 0.4412], ["C", "2i", 0.2867, 0.9716, 0.0608], ["C", "2i", 0.2759, 0.466, 0.7375], ["C", "2i", 0.3598, 0.012, 0.2503], ["H", "2i", 0.0623, 0.8317, 0.4496], ["H", "2i", 0.1385, 0.4893, 0.9256], ["H", "2i", 0.2078, 0.4309, 0.183], ["H", "2i", 0.2277, 0.964, 0.76], ["H", "2i", 0.1084, 0.2487, 0.7965], ["H", "2i", 0.2521, 0.0404, 0.3122], ["H", "2i", 0.2773, 0.1055, 0.0462], ["H", "2i", 0.3355, 0.3933, 0.9566], ["H", "2i", 0.3737, 0.5656, 0.4996], ["H", "2i", 0.3835, 0.9124, -0.0034], ["H", "2i", 0.488, 0.1334, 0.3136], ["O", "2i", 0.1012, 0.8353, 0.9833], ["O", "2i", 0.4176, 0.6056, 0.7972], ["Cl", "2i", 0.4288, 0.813, 0.2874]], "relaxed_in": "r²SCAN+rVV10", "starting_structure": "a measured one from the Crystallography Open Database"}, "values": {"filled_shells": {"C 2p": {"electrons_per_atom": 2.8, "centre_eV": -4.78, "lower_mark_eV": -8.9, "upper_mark_eV": -1.1}, "H 1s": {"electrons_per_atom": 0.7, "centre_eV": -5.28, "lower_mark_eV": -9.5, "upper_mark_eV": -2.5}, "O 2p": {"electrons_per_atom": 4.5, "centre_eV": -3.6, "lower_mark_eV": -7.9, "upper_mark_eV": -0.1}, "Cl 3p": {"electrons_per_atom": 5.2, "centre_eV": -2.39, "lower_mark_eV": -5.5, "upper_mark_eV": -1.4}}, "shares_within_0.3_eV_of_the_valence_band_top_percent": {"O 2p": 51, "C 2p": 43, "H 1s": 2, "Cl 3p": 1, "the rest": 3}, "shares_within_0.3_eV_of_the_conduction_band_bottom_percent": {"C 2p": 70, "O 2p": 22, "H 1s": 4, "the rest": 4}, "shares_of_the_highest_filled_state_percent": {"C 2p": 56, "O 2p": 38, "H 1s": 3, "Cl 3p": 1, "the rest": 2}, "shares_of_the_lowest_empty_state_percent": {"C 2p": 69, "O 2p": 22, "H 1s": 5, "the rest": 4}}, "ground_state": {"method": "r²SCAN+rVV10", "program": "our DFT code", "energy_above_hull_meV_per_atom": 192, "magnetic_order": "none"}, "notes_on_the_results": {"notes": ["The remaining notes are on the crystal's structure and ground state.", "Its volume ends 10% smaller than in the measured structure from which it began. The calculation leaves out thermal and zero-point expansion."]}, "run_times": {"this_property": ["Our DFT code, r²SCAN+rVV10 single point with density of states (48 atoms, 4×4×4 k-mesh, 448-point k-mesh for the density of states): 87 s on 16 vCPUs (AMD EPYC)."]}}